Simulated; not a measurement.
{"formula": "La2Cu2Ag3", "space_group": "C2/m", "property": "orbital make-up of the electronic states", "method": {"name": "r²SCAN, with Löwdin's projections of the states", "program": "our DFT code", "known_error": "In our tests on 61 crystals, our DFT code and VASP agreed within 0.05 eV on a centre and 1 point on a share nine times in ten, but another choice of orbitals often changes a share by 10 to 60% of itself, and typically moves a centre by 0.1 eV, or by 0.3 for an early metal's d and 0.7 for a metal's p."}, "notes": ["Our DFT code projects the states on free atoms' orbitals, made orthogonal by Löwdin's method, and our own script averages over energy, so counts and shares are approximate.", "A shell's centre is the mean energy of the middle 80% of its filled states, over all its element's atoms, and its marks are the means around their 10% and 90% points. Its count includes its share of the bonds, so a formally empty shell has one too.", "Energies are from the Fermi level, and states are counted down to −12 eV, or −17 for La 5d. A shell may have gaps between its marks, so its centre is a mean and needn't be a level. Weight in a distant band can pull a mark far out, and the centre too.", "Densities of states are of both spins, and are converged to about 5%, except beside narrow peaks and in dips. Those at the Fermi level are averaged over about 0.1 eV, so beside a steep edge they take in its tail.", "The rest of the states lies in shells that aren't named, such as most elements' outer s, or in no orbital, as between the atoms. Most metals' empty p shells aren't projected on, so their neighbours' counts and shares take in part of that weight.", "The d shell of La is wide enough to take in part of the neighbours' states, so its weight in the filled states and at the Fermi level can be too high.", "The f shell of La is empty in the free atom, so its count is mixed in from other states, and its weight in the filled states and at the Fermi level depends much on the projection."], "structure": {"cell": {"a": 10.182, "b": 4.279, "c": 6.963, "beta": 100.57}, "sites": [["La", "4i", 0.3749, 0, 0.674], ["Cu", "4i", 0.0817, 0, 0.6559], ["Ag", "2a", 0, 0, 0], ["Ag", "4i", 0.3106, 0, 0.1348]], "relaxed_in": "r²SCAN", "starting_structure": "a calculated one from the Alexandria database"}, "values": {"filled_shells": {"La 5d": {"electrons_per_atom": 2.4, "centre_eV": -2.21, "lower_mark_eV": -5.3, "upper_mark_eV": -0.2}, "La 4f": {"electrons_per_atom": 0.2, "centre_eV": -2.09, "lower_mark_eV": -5.2, "upper_mark_eV": -0.2}, "Cu 3d": {"electrons_per_atom": 9.7, "centre_eV": -3.21, "lower_mark_eV": -4.0, "upper_mark_eV": -2.6}, "Ag 4d": {"electrons_per_atom": 9.8, "centre_eV": -5.16, "lower_mark_eV": -5.9, "upper_mark_eV": -4.1}}, "states_at_the_fermi_level_per_eV_per_atom": 0.58, "mean_states_per_eV_per_atom_in_ranges_from_the_fermi_level": {"−1.5 to 0 eV": 0.43, "−0.3 to 0 eV": 0.54, "0 to 0.3 eV": 0.66, "0 to 1.5 eV": 0.79}, "shares_at_the_fermi_level_percent": {"La 5d": 56, "La 4f": 5, "Cu 3d": 4, "Ag 4d": 3, "the rest": 31}, "states_at_the_fermi_level_per_eV_per_atom_of_its_element": {"La 5d": 1.15, "La 4f": 0.1, "Cu 3d": 0.087, "Ag 4d": 0.045}}, "ground_state": {"method": "r²SCAN", "program": "our DFT code", "energy_above_hull_meV_per_atom": 69, "magnetic_order": "none"}, "notes_on_the_results": {"notes": ["Within 1.5 eV of the Fermi level the density of states, per eV and atom and averaged over about 0.1 eV, is highest (1.10) at +1.20 eV. Within 1.5 eV of the Fermi level it is lowest (0.32) at −1.00 eV."]}, "run_times": {"this_property": ["Our DFT code, r²SCAN single point with density of states (7 atoms, 405 k-points, 2,890-point k-mesh for the density of states): 24 s on 16 vCPUs (AMD EPYC)."]}}